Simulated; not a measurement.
{"formula": "WS2", "space_group": "P6_3/mmc", "property": "point defect", "of": {"defect": "As on S's site"}, "method": {"name": "HSE06 supercell at one k-point, with the atoms relaxed from where r²SCAN+rVV10 left them after a search in PBEsol, and corrected for its size, with r²SCAN+rVV10's changes of energy in a larger supercell of 114 atoms", "program": "VASP 6.6.1, with our DFT code for the band gap and the permittivities, and pydefect 0.10.1 for the correction", "known_error": "Only two deep acceptors' levels were checked, which were 0.06 and 0.13 eV deeper than measured; those tests had no larger supercell and no relaxation in the hybrid. This method failed a later check on impurities of many sorts, though it would have passed without the cases in Ge. It missed 11 of 52 measured levels, and we allowed at most a fifth. With each missed one put at a band edge, it was off by 17% of the gap on average, and a guess of mid-gap by 24%. That leaves out 54 more, which it hadn't settled or hadn't been run for. Of the 33 in hosts other than Ge it missed 2, and was off by 9%, against that guess's 24%."}, "notes": ["Charges from +1 to −1 were calculated, in a supercell of 54 atoms whose images lie 9.5 Å apart. There, at one mean-value k-point, away from Γ, VASP relaxed nine defect structures with PBEsol, and then, with r²SCAN+rVV10, the best at each charge that the defect held. A relaxation stops, often at its first step in the second functional, once it is predicted to gain under 4 meV more in the first or 8 meV in the second, and that gain is counted. One that runs out of steps may have up to 50 meV left. The size correction (after Kumagai and Oba) uses a static permittivity of 5.4 to 13.3 by axis.", "Only the nearest neighbours are listed, so longer bonds may be left out.", "The remaining notes are on the crystal's structure and ground state.", "The gap in r²SCAN+rVV10 is typically 20 to 30% too narrow, by our tests."], "caution": "Some of these results are doubtful; see the notes after them.", "structure": {"cell": {"a": 3.17, "c": 12.492}, "sites": [["W", "2c", "1/3", "2/3", 0.25], ["S", "4f", "1/3", "2/3", 0.6249]], "relaxed_in": "r²SCAN+rVV10", "starting_structure": "a measured one from the Crystallography Open Database"}, "values": {"host_band_gap_eV": 1.59, "stable_charges": [0, -1], "transition_levels": [{"charges": "0/-1", "above_valence_band_eV": null, "below_conduction_band_eV": null}]}, "ground_state": {"method": "r²SCAN+rVV10", "program": "our DFT code", "energy_above_hull_meV_per_atom": 0, "magnetic_order": "none"}, "notes_on_the_results": {"notes": ["VASP then relaxed the perfect cell and two of the defect's structures in HSE06, on the same lattice but without dispersion forces. The perfect cell's atoms moved by up to 0.02 Å, which gained 0.13 eV, and the defect's structures were given the same moves beforehand. The valence-band top is the perfect cell's highest level, moved by r²SCAN's step from its k-point to the true top. The gap of 1.59 eV is HSE06's by our DFT code on r²SCAN's structure, plus the 0.01 eV by which relaxing widened it at the cell's k-point. These values leave out spin–orbit coupling, which narrows the ground state's gap by 0.05 eV.", "A carrier is widely spread in the hybrid. In so small a cell its exchange with itself and the size correction then make its level too deep, so that isn't settled. In our tests such acceptors came out 0.15 to 0.35 eV deeper than measured.", "With r²SCAN+rVV10, VASP also relaxed the states that are stable or nearly so in a larger supercell, of 114 atoms whose images lie 13.8 Å apart, and corrected them likewise. That changed their energies by −0.02 eV at 0 and −0.04 eV at −1. HSE06 wasn't run in that cell, and its energies at those charges are given the same changes.", "As the Fermi level rises through the gap, the defect's charge goes from 0 to −1. (0/−1) isn't settled, and came out 0.15 eV above the valence-band top and 1.43 eV below the conduction-band bottom. No positive state was found to be stable in the gap.", "Counting from the valence-band top, the study from r²SCAN+rVV10's energies, in HSE06's gap of 1.58 eV on r²SCAN's structure, has (0/−1) shallow, about 0.094 eV from the valence-band top by a hydrogen-like model.", "At a charge of −1, it has 3 W at 2.54 Å, where S had 3 W at 2.40 Å. At a charge of 0, with one unpaired electron, it has 3 W at 2.53 Å, where S had 3 W at 2.40 Å.", "The defect's own relaxation in HSE06 gained 0.00 eV at 0 and 0.00 eV at −1. At a charge of 0 a carrier has a wide orbital, which in so small a cell gains up to 0.13 eV too much by exchange with itself, so it may be bound that much less.", "The following capture's numbers are only for information, and aren't settled, since its level isn't. At a charge of 0 the defect can capture an electron from the conduction-band bottom, which frees 1.43 eV. The atoms then move, by 0.4 amu^½ Å in mass-weighted distance, and give 0.01 eV to phonons, so the emission peaks at 1.42 eV. They relax too little within the cell for the phonons' energy to be told from noise, but by a classical estimate the band is 0.05 eV wide at half its height at 300 K. The two states' parabolas cross 50.7 eV up, which is the classical barrier to capture without light. Any error in HSE06's gap passes into these energies.", "The functionals r²SCAN+rVV10 and HSE06 agree that this defect can turn negative (an acceptor level), and that it is stable at a charge of 0 and −1. A level counts here however deep it is, and needn't dope the crystal. No level has a value in two of them. These results aren't independent: the hybrid starts from r²SCAN+rVV10's structures and spins and tries no other charge, and r²SCAN+rVV10 takes HSE06's band edges. The defect wasn't calculated in DD-RSH-CAM.", "Across a series of dopants on S's site in this crystal, r²SCAN+rVV10 and HSE06 agree on the trend of the levels that both give as values. Among 6 dopants, 13 pairs of those levels have the same charges and lie at least 5% of the gap apart in some functional, and both put 13 of these pairs in the same order. That leaves out any level that one of them doesn't settle, on which they may agree less. On whether a dopant can turn positive, negative, both or neither anywhere in the gap, they agree for 9 of the 9 whose stable charges both give. DD-RSH-CAM has too few of those levels to be compared."]}, "run_times": {"this_property": ["Our DFT code, r²SCAN single point, 2 runs (6 atoms): 5 s (98 k-points) and 5 s (432 k-points) on 4 vCPUs (AMD EPYC).", "Our DFT code, r²SCAN single point with band energies, 4 runs (6 atoms): from 4 s (98 k-points, bands at 7 k-points) to 5 s (98 k-points, bands at 21 k-points) on 4 vCPUs (AMD EPYC), summing to 18 s.", "Our DFT code, HSE06 single point with band energies (6 atoms, 243 k-points, bands at 4 k-points): 33 s on 16 vCPUs (AMD EPYC).", "Our DFT code, r²SCAN DFPT Γ-point phonons, permittivity and Born charges with their ground state (6 atoms, 243 k-points, further k-points of its own for the field's response): 18 s on 16 vCPUs (AMD EPYC).", "pydefect, finite-size charge corrections, 12 runs: 2 to 3 s each on 4 vCPUs, summing to 27 s.", "Its runs, timed or not, include those on the perfect crystal, and the semilocal search for the defect's structures."]}}